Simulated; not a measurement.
{"formula": "AgGaS0.5Se1.5", "space_group": "I-42d", "property": "random alloy", "of": {"alloy": "AgGa(S1-xSex)2", "x": 0.75}, "method": {"name": "r²SCAN on a special quasirandom cell of 96 atoms, at 0 K and without the entropy of mixing; the gap is HSE06's without spin–orbit coupling, self-consistent on one k-point, plus what a dense mesh adds in the end members, and with degenerate band edges averaged", "program": "The DFT code, and icet 4.0 for the arrangement", "known_error": "In our tests on 14 alloys of tetrahedral semiconductors, the gap (with spin–orbit coupling, where that was calculated) was on average 0.2 eV narrower than the measured one (mostly at low temperature); outside the nitrides the bowing was on average 0.1 eV off, and usually too small; and six alloys' interaction parameters lay on average 0.03 eV from those fitted to phase diagrams, usually above."}, "notes": ["The gap with spin–orbit coupling is HSE06's, less the 0.03 eV that the coupling takes from the end members' gaps in r²SCAN, in proportion.", "The distances are means over each shared site's 4 nearest atoms.", "The formation energy is relative to fcc Ag, α-Ga, trigonal Se and orthorhombic S₈."], "caution": "Some of these results are doubtful; see the notes after them.", "values": {"band_gap_eV": 1.58, "band_gap_with_spin_orbit_eV": 1.55, "gap_type": "direct", "valence_top_at": "Γ", "conduction_bottom_at": "Γ", "bowing_at_this_x_eV": 0.19, "end_members_gaps_in_this_structure_eV": {"AgGaS2": 2.25, "AgGaSe2": 1.4}, "mixing_energy_meV_per_atom": 3.8, "interaction_parameter_eV_per_shared_site": 0.04, "formation_energy_eV_per_atom": -0.561, "density_g_per_cm3": 5.4, "volume_Å3_per_atom": 23.97, "volume_above_vegards_law_percent": -0.1, "mean_nearest_neighbour_distances_Å": {"Ag–S": 2.55, "Ag–Se": 2.66, "Ga–S": 2.31, "Ga–Se": 2.42}}, "structure": {"cell": {"a": 5.948, "c": 10.839}, "sites": [["Ag", "4a", 0, 0, 0], ["Ga", "4b", 0, 0, 0.5], [{"S": 0.25, "Se": 0.75}, "8d", 0.2838, 0.25, 0.125]], "relaxed_in": "r²SCAN", "starting_structure": "one between the relaxed AgGaS2 and AgGaSe2, both begun in the structure of AgGaS2, which is a measured one from the Crystallography Open Database"}, "ground_state": {"method": "r²SCAN", "program": "dft", "energy_above_hull_meV_per_atom": 4}, "notes_on_the_results": {"notes": ["The structure is the supercell's average, in AgGaS2's symmetry, and the atoms lie up to 0.26 Å from its sites. A learned potential took the relaxation's first steps, and DFT finished it.", "Another structure of this formula, one from the Materials Project in space group C2, lies 1 meV per atom below the crystal, which counts as a tie, and has nearly the same volume."]}, "run_times": {"this_property": ["r²SCAN single point, 2 runs (8 atoms): 9 s (75 k-points, spin-polarised) and 10 s (245 k-points) on 4 vCPUs (AMD EPYC).", "r²SCAN relaxation (8 atoms, 75 k-points, 5 steps): 10 s on 4 vCPUs (AMD EPYC).", "r²SCAN single point with band energies, 2 runs (8 atoms, 75 k-points): 6 s (bands at 3 k-points) and 9 s (bands at 38 k-points) on 4 vCPUs (AMD EPYC).", "The learned potential PET-MAD, first guess at the structure, which DFT may not use (8 atoms): 10 s on 4 vCPUs (Intel Xeon).", "r²SCAN single point, 5 runs (8 atoms): from 15 s (6×6×6 k-mesh) to 23 s (96 k-points) on 4 vCPUs (Intel Xeon), summing to 86 s.", "r²SCAN relaxation (8 atoms, 5×5×5 k-mesh, 4 steps): 18 s on 4 vCPUs (Intel Xeon).", "r²SCAN relaxation (96 atoms, 2×2×2 k-mesh, 4 steps): 3.1 min on 16 vCPUs (Intel Xeon).", "r²SCAN single point with band energies, 4 runs (8 atoms): from 7 s (12 k-points, bands at 4 k-points) to 28 s (5×5×5 k-mesh, bands at 70 k-points) on 4 vCPUs (Intel Xeon), summing to 57 s.", "r²SCAN single point with band energies (96 atoms, 1 k-point, bands at 1 k-point): 32 s on 16 vCPUs (Intel Xeon).", "The learned potential PET-MAD, relaxations of the shaken end members, with the choice of their supercell (96 atoms): 35 s on 4 vCPUs (Intel Xeon).", "HSE06 single point with band energies, 4 runs (8 atoms, bands at 4 k-points): from 21 s (12 k-points) to 43 s (75 k-points) on 16 vCPUs (Intel Xeon), summing to 1.9 min.", "icet and the learned potential PET-MAD, search for a special quasirandom structure, and its relaxation to start DFT from (96 atoms): 31 s on 4 vCPUs (Intel Xeon).", "r²SCAN+SOC single point with band energies, 2 runs (8 atoms, 12 k-points, bands at 4 k-points): 17 to 28 s each on 4 vCPUs (Intel Xeon).", "HSE06 single point with unfolded bands (96 atoms, 1 k-point, bands at 1 k-point): 31 min on 32 vCPUs (Intel Xeon).", "Together these used 19 vCPU-hours.", "Its runs, timed or not, include those on its pure end members."]}}